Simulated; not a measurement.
{"formula": "Ca5Bi3H", "space_group": "P6_3/mcm", "property": "spin–orbit splittings at the band edges", "method": {"name": "r²SCAN with spin–orbit coupling", "program": "dft", "known_error": "In our tests on 11 semiconductors with no atom heavier than tellurium, r²SCAN's split-off energies were typically 5% under the measured ones (in Carrier and Wei, arXiv:cond-mat/0403409), while its gaps are usually too narrow, and its spin splittings have had only one test against measurement (Sakano et al., arXiv:1205.3005)."}, "notes": ["The bands, and so the gap, were made self-consistent with spin–orbit coupling, with no atom moved.", "The crystal has an inversion, which with time reversal keeps every level twofold, so no band's spins are split.", "Coordinates of k are in the reciprocal axes of the conventional cell.", "The remaining notes are on the crystal's structure and ground state.", "The ground state's two gaps alone don't show whether spin–orbit coupling has inverted the bands.", "Without spin–orbit coupling, the gap in r²SCAN+rVV10 of a compound of Pb, Bi or Po can be far wider than the real one, as it is in PbTe and Bi₂Te₃.", "With spin–orbit coupling a gap in r²SCAN+rVV10 is usually too narrow, unless the bands are inverted, so it needn't be nearer the real one than the gap without."], "caution": "Some of these results are doubtful; see the notes after them.", "values": {"r²SCAN_gap_without_the_coupling_eV": 0.17, "r²SCAN_gap_with_the_coupling_eV": 0.06, "valence_top_at": "Γ", "conduction_bottom_at": "near k = (0.38, 0.21, 0)", "valence_spin_splitting_meV": 0, "valence_spin_splitting_coefficient_α_eV_Å": 0, "conduction_spin_splitting_meV": 0, "conduction_spin_splitting_coefficient_α_eV_Å": 0}, "structure": {"cell": {"a": 9.106, "c": 6.915}, "sites": [["Ca", "4d", "1/3", "2/3", 0], ["Ca", "6g", 0.2412, 0, 0.25], ["Bi", "6g", 0.609, 0, 0.25], ["H", "2b", 0, 0, 0]], "relaxed_in": "r²SCAN+rVV10", "starting_structure": "a guess, made by putting other elements into another crystal's structure, and relaxing or resizing it with learned potentials"}, "ground_state": {"method": "r²SCAN+rVV10", "program": "dft", "energy_above_hull_meV_per_atom": 0, "magnetic_order": "none"}, "notes_on_the_results": {"notes": ["In so narrow a gap the coupling may have inverted the bands, which this calculation doesn't check.", "Without the coupling, neither edge is a threefold level that lies clear of the other bands, so no split-off energy is given."]}, "run_times": {"this_property": ["r²SCAN single point, 2 runs (18 atoms): 10 s (36 k-points) and 16 s (96 k-points) on 4 vCPUs (Intel Xeon).", "r²SCAN single point with band energies, 2 runs (18 atoms, 80 k-points): 14 s (bands at 17 k-points) and 16 s (bands at 36 k-points) on 16 vCPUs (Intel Xeon).", "r²SCAN single point with band energies (18 atoms, 80 k-points, bands at 14 k-points): 21 s on 4 vCPUs (Intel Xeon).", "r²SCAN+SOC single point with band energies (18 atoms, 36 k-points, with a search for the band edges over many further k-points): 39 s on 16 vCPUs (Intel Xeon).", "Together these used 22 vCPU-minutes."]}}